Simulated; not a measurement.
{"formula": "Sr3TeS2", "space_group": "P-3m1", "property": "phonon spectrum", "method": {"name": "harmonic phonons by finite displacements in r²SCAN+rVV10", "program": "The DFT code for the forces and phonopy 4.13 for the interpolation, with our own scripts for the force constants and sums", "known_error": "In our tests of r²SCAN on insulators without moments, the highest optical frequency at Γ, without any longitudinal shift, was typically 1.3% from the measured one (91 crystals) and the entropy at 298 K 1.2% (62), with nine in ten within about 6 and 4%, but one soft polar mode was 30% too low."}, "notes": ["The force constants are from frozen waves at 8 distinct wavevectors, on a superlattice that is at least 17 Å across.", "The LO–TO splitting is from Born charges and ε∞ found by perturbation theory with r²SCAN.", "The optical frequencies at Γ are without the shift of the longitudinal modes.", "The sums over the modes are given whether or not the crystal survives to each temperature, and leave out anharmonicity and thermal expansion.", "An instability between the calculated wavevectors could be missed, as could a weak one to a uniform strain.", "The Debye temperature is that of a Debye spectrum with the same mean frequency, and can lie far from the usual one, which rests on the sound waves.", "The dispersion's lines are in the reciprocal axes of the conventional cell, and run from Γ up to the wave that doubles the primitive cell. A point with * is interpolated, which is least sure for the lowest branches, and can make a real mode imaginary. At ζ = 0 the longitudinal modes have their shift for that direction.", "The values leave out spin–orbit coupling.", "The remaining notes are on the crystal's structure and ground state.", "The gap in r²SCAN+rVV10 is typically 20 to 30% too narrow, by our tests.", "With spin–orbit coupling a gap in r²SCAN+rVV10 is usually too narrow, so it needn't be nearer the real one than the gap without."], "values": {"has_imaginary_modes": false, "highest_frequency_cm-1": 267, "optical_frequencies_at_gamma_cm-1": [79, 79, 89, 89, 113, 121, 121, 137, 161, 178, 178, 183, 183, 209, 250], "highest_longitudinal_frequency_at_gamma_cm-1": 267, "frequencies_at_zone_boundary_cm-1": {"A": [42, 42, 50, 50, 59, 73, 103, 103, 117, 117, 167, 170, 178, 178, 182, 182, 250, 266], "M": [64, 66, 86, 94, 101, 111, 113, 125, 126, 143, 150, 163, 181, 182, 186, 191, 213, 234], "L": [64, 75, 92, 93, 102, 103, 104, 124, 131, 141, 145, 171, 181, 182, 186, 193, 214, 232]}, "dispersion_cm-1": {"(ζ, 0, 0)": {"ζ = 0": [0, 0, 0, 79, 79, 89, 89, 113, 121, 125, 137, 161, 178, 183, 183, 209, 250, 254], "ζ = 1/8*": [29, 32, 48, 77, 78, 88, 93, 120, 121, 129, 137, 158, 179, 183, 184, 208, 236, 257], "ζ = 1/4": [51, 60, 74, 78, 85, 97, 101, 122, 129, 136, 141, 152, 180, 184, 185, 208, 215, 252], "ζ = 3/8*": [62, 68, 83, 86, 94, 104, 118, 124, 129, 137, 151, 154, 181, 182, 186, 198, 211, 241], "ζ = 1/2": [64, 66, 86, 94, 101, 111, 113, 125, 126, 143, 150, 163, 181, 182, 186, 191, 213, 234]}, "(ζ, ζ, 0)": {"ζ = 0": [0, 0, 0, 79, 79, 89, 89, 113, 121, 125, 137, 161, 178, 183, 183, 209, 250, 254], "ζ = 1/6*": [55, 71, 71, 83, 94, 99, 108, 119, 133, 136, 143, 148, 181, 185, 188, 208, 209, 247], "ζ = 1/4": [72, 76, 80, 101, 104, 108, 116, 131, 134, 135, 145, 148, 181, 189, 191, 198, 210, 230], "ζ = 1/3*": [80, 81, 81, 104, 104, 110, 133, 133, 135, 135, 144, 144, 184, 184, 193, 208, 208, 219], "ζ = 1/2": [64, 66, 86, 94, 101, 111, 113, 125, 126, 143, 150, 163, 181, 182, 186, 191, 213, 234]}, "(0, 0, ζ)": {"ζ = 0": [0, 0, 0, 79, 79, 89, 89, 116, 121, 121, 137, 178, 178, 183, 183, 184, 250, 267], "ζ = 1/8*": [12, 12, 17, 74, 74, 92, 92, 109, 120, 120, 142, 178, 178, 183, 183, 183, 250, 267], "ζ = 1/4*": [23, 23, 33, 66, 66, 97, 97, 97, 119, 119, 152, 178, 178, 180, 183, 183, 250, 267], "ζ = 3/8*": [34, 34, 48, 57, 57, 83, 101, 101, 118, 118, 161, 175, 178, 178, 182, 182, 250, 266], "ζ = 1/2": [42, 42, 50, 50, 59, 73, 103, 103, 117, 117, 167, 170, 178, 178, 182, 182, 250, 266]}}, "density_of_states": {"bin_width_cm-1": 20, "percent_of_modes": [0, 1, 4, 11, 11, 14, 15, 10, 2, 19, 7, 4, 3, 0]}, "mean_frequency_cm-1": 139, "mean_frequency_by_element_cm-1": {"Sr": 117, "Te": 100, "S": 191}, "debye_temperature_of_the_mean_frequency_K": 266, "widest_gap_cm-1": 0, "zero_point_energy_meV_per_atom": 25.8, "vibrational_free_energy_meV_per_atom": {"50 K": 25, "100 K": 20, "200 K": -2, "298 K": -36, "600 K": -183, "1000 K": -438}, "vibrational_entropy_J_per_K_mol_atoms": {"50 K": 4.4, "100 K": 13.9, "200 K": 28.2, "298 K": 37.6, "600 K": 54.6, "1000 K": 67.3}, "isochoric_heat_capacity_J_per_K_mol_atoms": {"50 K": 9.1, "100 K": 17.9, "200 K": 22.8, "298 K": 23.9, "600 K": 24.7, "1000 K": 24.8}, "isochoric_specific_heat_at_298_K_J_per_g_K": 0.316, "mean_on_site_force_constant_N_per_m": {"Sr": 77, "Te": 84, "S": 72}, "rms_displacement_along_one_axis_at_298_K_Å": {"Sr": 0.097, "Te": 0.096, "S": 0.097}, "rms_displacement_along_one_axis_at_0_K_Å": {"Sr": 0.043, "Te": 0.039, "S": 0.055}, "rms_displacement_by_axis_at_298_K_Å": {"Sr": {"c": 0.097, "perpendicular to c": 0.097}, "Te": {"c": 0.093, "perpendicular to c": 0.097}, "S": {"c": 0.098, "perpendicular to c": 0.096}}}, "structure": {"cell": {"a": 4.396, "c": 10.84}, "sites": [["Sr", "1a", 0, 0, 0], ["Sr", "2d", "1/3", "2/3", 0.3116], ["Te", "1b", 0, 0, 0.5], ["S", "2d", "1/3", "2/3", 0.8441]], "relaxed_in": "r²SCAN+rVV10", "starting_structure": "a calculated one from the Open Quantum Materials Database"}, "ground_state": {"method": "r²SCAN+rVV10", "program": "dft", "energy_above_hull_meV_per_atom": 37, "magnetic_order": "none"}, "notes_on_the_results": {"notes": ["The zone's boundary is listed only where a wave doubles the cell. The softest mode there has 49% of its kinetic energy on Te and 47% on Sr, and moves the atoms mostly perpendicular to c. Te moves furthest.", "The spectrum has no gap wider than 6 cm⁻¹."]}, "run_times": {"this_property": ["r²SCAN+rVV10 single point, 9 runs (6 atoms, 192 k-points): 13 to 31 s each on 4 vCPUs, summing to 3.9 min.", "r²SCAN+rVV10 single point, 41 runs: from 9 s (12 atoms, 96 k-points) to 30 s (24 atoms, 48 k-points) on 16 vCPUs (AMD EPYC), summing to 13 min.", "r²SCAN DFPT permittivity and Born charges with their ground state (6 atoms, 72 k-points, further k-points of its own for the field's response): 49 s on 4 vCPUs (Intel Xeon).", "phonopy, phonon spectrum and thermal properties from given force constants (6 atoms): 2 s on 4 vCPUs (Intel Xeon).", "phonopy, phonon density of states from given force constants (6 atoms): 2 s on 4 vCPUs (Intel Xeon).", "phonopy, phonon dispersion from given force constants (6 atoms): 2 s on 4 vCPUs (Intel Xeon).", "Together these used 3.9 vCPU-hours."]}}